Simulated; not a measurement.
{"formula": "HfZn", "space_group": "Pm-3m", "property": "optical response and colour of a metal", "method": {"name": "r²SCAN", "program": "dft", "known_error": "In our tests on 21 metals, its reflectance near 633 nm missed the measured one by 4 percentage points in the median, but by 19 to 28 in copper, TiN and AuAl₂, and in an earlier test by 38 in VN."}, "notes": ["The spectrum is that of independent particles, without local fields or spin–orbit coupling. The free electrons' damping isn't calculated, but taken as 0.1 eV. The transitions between bands are smeared by 0.1 eV, and their lifetimes, which would smooth peaks and dips, are left out.", "A reflectance is a flat surface's at normal incidence, and the colour is that of its mirror reflection in daylight. They and ε are means over polarisations. The film is free-standing and has that mean ε, and the sunlight is AM1.5G. The sphere is far smaller than the wavelength, and a value for a range is a mean over photon energy.", "The lowest plasmon is taken as the first energy at which ε₁ rises through zero with an ε₂ under 2, or under 5 if that zero is sharp. The strongest peak of energy loss can lie far higher. Over 8 eV ε₁ often grazes zero, so the plasmon can be many eV wide, and another zero could have counted. Its energy hasn't been tested against measurement."], "structure": {"cell": {"a": 3.279}, "sites": [["Hf", "1a", 0, 0, 0], ["Zn", "1b", 0.5, 0.5, 0.5]], "relaxed_in": "r²SCAN", "starting_structure": "a calculated one from the Open Quantum Materials Database"}, "values": {"unscreened_plasma_energy_of_free_electrons_eV": 2.78, "lowest_plasmon_eV": 16.13, "interband_onset_eV": null, "reflectance_percent": {"450 nm": 55, "550 nm": 58, "633 nm": 56, "650 nm": 56}, "permittivity_at_633_nm": {"ε1": 5.7, "ε2": 27}, "interband_ε2": {"0.5 eV": 39, "0.75 eV": 35, "1 eV": 29, "1.25 eV": 23, "1.5 eV": 28, "2 eV": 27, "3 eV": 15, "5 eV": 7.1}, "colour_CIELAB": {"L*": 80, "a*": -2, "b*": 2, "C*": 2}, "sunlight_absorbed_by_an_opaque_piece_percent": 44, "daylight_through_a_10_nm_film_percent": 17, "absorption_of_a_small_sphere_in_water_um2_per_um3": {"400 to 700 nm": 13, "700 to 1350 nm": 3.8}, "mean_interband_ε2_from_800_to_2500_nm": 30}, "ground_state": {"method": "r²SCAN", "program": "dft", "energy_above_hull_meV_per_atom": 11, "magnetic_order": "none"}, "notes_on_the_results": {"notes": ["The mean ε₁ first rises through zero at 0.37 eV, but with an ε₂ of 52 that is too damped to count as a plasmon. The lowest zero that is sharp, or has little loss, is the plasmon at 16.13 eV.", "Up to 8 eV, the mean ε₂ of the transitions between bands has local peaks of 39 at 0.5 eV, 33 at 1.7 eV and 14 at 3.8 eV. It is already over 1 at 0.3 eV, the lowest energy that is looked at, so no onset is given. A clear window, in which it stays under 1 just above the plasmon, is looked for only where the plasmon lies under 5 eV.", "Between 0.5 and 5 eV, a small sphere of it in water absorbs with its most prominent peak at 3.44 eV, where its cross-section for each volume is 33 μm² per μm³ and ε is −1.2 + 11i. By 5 eV that cross-section has risen further, to 73. The sphere's plasmon needs ε₁ near −3.5 and a small ε₂.", "The remaining notes are on the crystal's structure and ground state.", "The crystal's relaxation began in space group P4/mmm with 2 atoms in the primitive cell, and ended within 0.03 Å of the higher symmetry of space group Pm-3m."]}, "run_times": {"this_property": ["r²SCAN single point with independent-particle optics (2 atoms, 13×13×13 k-mesh, 37 bands, k·p interpolation between the k-points): 11 s on 4 vCPUs (Intel Xeon)."]}}